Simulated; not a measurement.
{"formula": "TiMoAs2", "space_group": "P-3m1", "property": "electric field gradients and quadrupole couplings", "method": {"name": "r²SCAN", "program": "dft", "known_error": "In our tests on 74 crystals, 83 quadrupole couplings of various elements lay typically 10% from the measured ones, and within 25% four times in five, though small ones can be far off."}, "notes": ["The gradients are for atoms at rest. Vzz is the tensor's principal value of largest size. A coupling is the size of eQVzz/h, for the isotope's tabulated quadrupole moment Q (Stone, IAEA, INDC(NDS)-0833, 2021)."], "caution": "Some of these results are doubtful; see the notes after them.", "structure": {"cell": {"a": 3.356, "c": 6.753}, "sites": [["Ti", "1a", 0, 0, 0], ["Mo", "1b", 0, 0, 0.5], ["As", "2d", "1/3", "2/3", 0.2508]], "relaxed_in": "r²SCAN", "starting_structure": "a calculated one from the Alexandria database"}, "values": {"sites": {"Ti": {"Vzz_1e21_V_per_m2": -0.9, "asymmetry": 0.0, "isotope": "49Ti", "quadrupole_coupling_size_MHz": 5.35, "highest_NQR_line_MHz": 1.15}, "Mo": {"Vzz_1e21_V_per_m2": -4.78, "asymmetry": 0.0, "isotope": "95Mo", "quadrupole_coupling_size_MHz": 2.54, "highest_NQR_line_MHz": 0.763}, "As": {"Vzz_1e21_V_per_m2": -3.98, "asymmetry": 0.0, "Vzz_axis": "along c", "isotope": "75As", "quadrupole_coupling_size_MHz": 29.9, "highest_NQR_line_MHz": 15.0}}}, "ground_state": {"method": "r²SCAN", "program": "dft", "energy_above_hull_meV_per_atom": 81, "magnetic_order": "none"}, "notes_on_the_results": {"notes": ["By Löwdin's projections, As's p orbital along the axis of Vzz holds 1.29 electrons, and the two across it 1.19 each on average. These counts move charge from anions to cations, so they compare only between sites with like neighbours, and to about 0.03 electron. In our tests an imbalance of under 0.2 electron followed the gradient poorly.", "At Ti and Mo, a coarser mesh of k-points may change the gradient by up to a quarter, or by 0.04 × 10²¹ V/m² where it is small.", "The remaining notes are on the crystal's structure and ground state.", "Another structure of this formula, one from the Materials Project in space group Pmc2_1, lies 56 meV per atom below the crystal."]}, "run_times": {"this_property": ["r²SCAN single point with electric field gradients (4 atoms, 18,411 k-points): 22 s on 16 vCPUs (Intel Xeon).", "r²SCAN single point with electric field gradients (4 atoms, 6,084 k-points): 34 s on 4 vCPUs (Intel Xeon).", "r²SCAN single point (4 atoms, 4,000 k-points): 62 s on 4 vCPUs (Intel Xeon).", "Together these used 12 vCPU-minutes."]}}